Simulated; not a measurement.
{"formula": "SrCaAu2In4", "space_group": "Amm2", "property": "electric field gradients and quadrupole couplings", "method": {"name": "r²SCAN", "program": "dft", "known_error": "These runs use's own PAW data, which differ from the ground state's."}, "notes": ["The gradients are for atoms at rest. Vzz is the tensor's principal value of largest size. A coupling is the size of eQVzz/h, for the isotope's tabulated quadrupole moment Q (Stone, IAEA, INDC(NDS)-0833, 2021). A site's number counts its element's sites in the structure's order.", "Spin–orbit coupling is left out, which can move the gradients at and beside Au and In. In our tests it moved some heavy elements' by next to nothing, and Bi's in Bi₂Se₃ by over half."], "caution": "Some of these results are doubtful; see the notes after them.", "structure": {"cell": {"a": 7.638, "b": 4.653, "c": 11.053}, "sites": [["Sr", "2a", 0, 0, 0], ["Ca", "2b", 0.5, 0, 0.1494], ["Au", "2a", 0, 0, 0.2862], ["Au", "2b", 0.5, 0, 0.864], ["In", "4c", 0.2009, 0, 0.7103], ["In", "4c", 0.305, 0, 0.4362]], "relaxed_in": "r²SCAN", "starting_structure": "a calculated one from the Open Quantum Materials Database"}, "values": {"sites": {"Sr": {"Vzz_1e21_V_per_m2": 5.01, "asymmetry": 0.62, "isotope": "87Sr", "quadrupole_coupling_size_MHz": 36.9, "highest_NQR_line_MHz": 5.96}, "Ca": {"Vzz_1e21_V_per_m2": 1.88, "asymmetry": 0.75, "isotope": "43Ca", "quadrupole_coupling_size_MHz": 1.85, "highest_NQR_line_MHz": 0.373}, "Au1": {"Vzz_1e21_V_per_m2": -6.61, "asymmetry": 0.16, "Vzz_axis": "along b", "isotope": "197Au", "quadrupole_coupling_size_MHz": 87.4, "highest_NQR_line_MHz": 43.9}, "Au2": {"Vzz_1e21_V_per_m2": -6.24, "asymmetry": 0.32, "Vzz_axis": "along b", "isotope": "197Au", "quadrupole_coupling_size_MHz": 82.5, "highest_NQR_line_MHz": 42.0}, "In1": {"Vzz_1e21_V_per_m2": 5.05, "asymmetry": 0.6, "isotope": "115In", "quadrupole_coupling_size_MHz": 94.3, "highest_NQR_line_MHz": 15.3}, "In2": {"Vzz_1e21_V_per_m2": 6.57, "asymmetry": 0.64, "isotope": "115In", "quadrupole_coupling_size_MHz": 123, "highest_NQR_line_MHz": 19.7}}}, "ground_state": {"method": "r²SCAN", "program": "dft", "energy_above_hull_meV_per_atom": 7, "magnetic_order": "none"}, "notes_on_the_results": {"notes": ["By Löwdin's projections in the DFT code, Au1's d orbitals hold 9.60 electrons, and dxy + dx²−y² − (dxz + dyz)/2 − dz² is −0.01, with z along the axis of Vzz; Au2's d orbitals hold 9.61 electrons, and dxy + dx²−y² − (dxz + dyz)/2 − dz² is 0.00, with z along the axis of Vzz. These counts move charge from anions to cations, so they compare only between sites with like neighbours, and to about 0.03 electron. A positive imbalance makes Vzz more positive, but uneven p orbitals, which aren't counted, often outweigh it.", "The gradient at Au1 and Au2 is less sure than the known error says. Those of linear gold(I) were 11 to 38% too small, and those of square-planar gold(III) up to 1.9 mm/s off, most of all where the measured one is near zero.", "At Sr, Ca, In1 and In2, a coarser mesh of k-points may change the gradient by up to a quarter, or by 0.04 × 10²¹ V/m² where it is small."]}, "run_times": {"this_property": ["r²SCAN single point with electric field gradients (8 atoms, 2,160 k-points): 4.4 min on 4 vCPUs (Intel Xeon).", "r²SCAN single point with electric field gradients on a coarser k-mesh as a check (8 atoms, 960 k-points): 2.5 min on 4 vCPUs (Intel Xeon).", "r²SCAN single point (8 atoms, 540 k-points): 54 s on 4 vCPUs (AMD EPYC).", "Together these used 31 vCPU-minutes."]}}